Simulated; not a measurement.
{"formula": "Mn2Ni9Ge", "space_group": "P4/mmm", "property": "magnetic ground state among collinear orders", "method": {"name": "r²SCAN", "program": "dft", "known_error": "On metals of V to Ni other than oxides and halides in our tests, it told rightly whether a magnet has a net moment or is an antiferromagnet in 82 of 96, made strong magnets' net moments 14% too large on average, and gave moments to 13 of 22 that have no magnetic order. Its competing phases and elements may have used any of our builds. Put on one zero, their energies agreed within 0.13 meV per atom in nine of ten, but about one magnetic run in fifty ended in another state."}, "notes": ["The moments are spins alone, and a site's is that within a sphere whose radius is about 0.4 of its atom's shortest bond.", "A label such as Ni1 counts that element's sites, in the structure's order.", "Moments that are too large can reverse the polarisation's sign, as they do in iron.", "In our tests r²SCAN made most magnetic metals' net moments too large, a few by over half. A weak moment can be several times too large, and even a large one may not be real."], "caution": "Some of these results are doubtful; see the notes after them.", "values": {"magnetic_order": "ferromagnetic", "kind_of_order_is_decided_in_this_method": true, "net_moment_μB_per_formula_unit": 12.01, "magnetisation_T": 1.05, "site_moments_μB": {"Mn": 3.55, "Ni1": 0.4, "Ni2": 0.76, "Ni3": 0.75, "Ni4": 0.51}, "spin_polarisation_at_fermi_level_percent": -28, "list_of_orders": [{"order": "parallel spins", "energy_meV_per_magnetic_atom": 0}, {"order": "spins opposed in none of the Mn–Mn pairs at 3.53 Å, none at 3.55 Å and all at 7.07 Å", "energy_meV_per_magnetic_atom": 9.4}, {"order": "spins opposed in all of the Mn–Mn pairs at 3.53 Å, none at 3.55 Å and none at 7.07 Å", "energy_meV_per_magnetic_atom": 45}, {"order": "spins opposed in none of the Mn–Mn pairs at 3.53 Å, 1/4 at 3.55 Å and none at 7.07 Å", "energy_meV_per_magnetic_atom": 46}]}, "structure": {"cell": {"a": 3.553, "c": 10.592}, "sites": [["Mn", "2g", 0, 0, 0.3336], ["Ni", "1c", 0.5, 0.5, 0], ["Ni", "2e", 0, 0.5, 0.5], ["Ni", "2h", 0.5, 0.5, 0.3313], ["Ni", "4i", 0, 0.5, 0.1649], ["Ge", "1a", 0, 0, 0]], "relaxed_in": "r²SCAN", "starting_structure": "a calculated one from the Alexandria database"}, "ground_state": {"method": "r²SCAN", "program": "dft", "energy_above_hull_meV_per_atom": 6}, "notes_on_the_results": {"notes": ["By their coarse meshes of k-points, the list's energies can be several meV off.", "The polarisation is averaged over about 0.1 eV, and is negative since it favours the minority spin.", "This is the lowest state found from 14 collinear starts. The list's distances and energies, per magnetic atom, are from rougher runs with fewer k-points, on the structure relaxed from parallel spins. With the two compared states relaxed and with the full k-points, the best other state lies 9.7 meV per magnetic atom higher. The list leaves out further states, from +62 up. The atoms that count as magnetic here are all of the Mn and 8/9 of the Ni."]}}